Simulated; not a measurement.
{"formula": "TiCoIrSn", "space_group": "F-43m", "property": "magnetic ground state among collinear orders", "method": {"name": "r²SCAN", "program": "dft", "known_error": "On insulators without a U in our tests, it told rightly whether a magnet has a net moment or is an antiferromagnet in 124 of 135, missed measured ordered moments by 0.4 μB on average, and gave an order to 9 of 22 that really have none. Its competing phases and elements may have used any of our builds. Put on one zero, their energies agreed within 0.13 meV per atom in nine of ten, but about one magnetic run in fifty ended in another state."}, "notes": ["The moments are spins alone, and a site's is that within a sphere whose radius is about 0.4 of its atom's shortest bond.", "The values with spin–orbit coupling rest on a further run, with no atom moved and the spins started along c. All the others leave it out.", "r²SCAN puts the magnetic metals Cr, Fe and Co too low in energy beside many of their compounds, so one that has been made can seem unstable, most of all where that element is among its competing phases."], "caution": "Some of these results are doubtful; see the notes after them.", "values": {"magnetic_order": "ferromagnetic", "kind_of_order_is_decided_in_this_method": true, "net_moment_μB_per_formula_unit": 2.0, "magnetisation_T": 0.38, "site_moments_μB": {"Ti": 0.13, "Co": 1.71, "Ir": 0.21}, "with_spin_orbit": {"sizes_of_spin_moments_μB": {"Co": 1.71, "Ir": 0.21}, "net_spin_moment_μB_per_formula_unit": 1.99}, "without_it_on_the_same_k_points": {"sizes_of_spin_moments_μB": {"Co": 1.71, "Ir": 0.21}, "net_spin_moment_μB_per_formula_unit": 2.0}, "list_of_orders": [{"order": "parallel spins", "energy_meV_per_magnetic_atom": 0}, {"order": "spins opposed in 1/4 of the Co–Co pairs at 4.41 Å and half at 6.24 Å", "energy_meV_per_magnetic_atom": 17.5}, {"order": "spins opposed in half of the Co–Co pairs at 4.41 Å and all at 6.24 Å", "energy_meV_per_magnetic_atom": 30}, {"order": "spins opposed in 2/3 of the Co–Co pairs at 4.41 Å and 1/3 at 6.24 Å", "energy_meV_per_magnetic_atom": 31}]}, "structure": {"cell": {"a": 6.241}, "sites": [["Ti", "4a", 0, 0, 0], ["Co", "4c", 0.25, 0.25, 0.25], ["Ir", "4d", 0.75, 0.75, 0.75], ["Sn", "4b", 0.5, 0.5, 0.5]], "relaxed_in": "r²SCAN", "starting_structure": "a calculated one from the Open Quantum Materials Database"}, "ground_state": {"method": "r²SCAN", "program": "dft", "energy_above_hull_meV_per_atom": 1}, "notes_on_the_results": {"notes": ["By their coarse meshes of k-points, the list's energies can be several meV off.", "This is the lowest state found from six collinear starts. The list's distances and energies, per Co, are from rougher runs with fewer k-points, on the structure relaxed from parallel spins. With the full k-points, and relaxed only where that promised a gain, the best other state of short period (spins opposed in half of the pairs at 4.41 Å and all at 6.24 Å) lies 30 meV per Co higher. An order that turns over less often, as with two layers up and two down, or unevenly, as with one spin in four, lies closer to parallel spins, at +17.5 meV per Co in the rougher runs, but isn't counted as the best other state. The list leaves out further states, from +33 up.", "Calculated moments can open a gap as narrow as this crystal's in one that is really a metal, as r²SCAN's do in TaSe₂, though a real gap may also be wider."]}}